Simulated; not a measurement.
{"formula": "OsSb2", "space_group": "Pnnm", "property": "the paramagnet's gap, local moments and mass enhancement, from its d electrons' repulsion", "method": {"name": "DFT+DMFT, starting from the crystal as relaxed in r²SCAN", "program": "w2dynamics 1.1.5; Quantum ESPRESSO 7.5; TRIQS 4.0.2", "settings": {"double_counting": "fixed", "bands": "pbesol", "kelvin": 600, "anion_u": true}, "run_in": "PBEsol+DMFT at 600 K with a fixed double counting", "by_quantity": ["band gap: PBEsol+DMFT at 600 K with a fixed double counting, paramagnetic"], "in_general": "Dynamical mean-field theory solves open d shells' density–density repulsion by quantum Monte Carlo, without magnetic order, spin–orbit coupling or correlations between atoms. It starts from DFT, with a fixed U lowering anions' p levels. U is from linear response (±0.5 eV), and J 70% of the atom's. Gaps are mostly within 1 eV of measurement (Fe₂O₃'s is nearly doubled), γ within about threefold. Some Mott insulators stay metallic. This calculation starts from PBEsol's bands. In our tests its gaps on r²SCAN's and PBEsol's bands differed by up to about 0.8 eV, either way. On r²SCAN's its γ was lower in 9 of 10 metals, typically by 15%, and so further below measurement in 8. On r²SCAN's bands over a third of the high-spin oxides of Mn, Fe and Co didn't settle, and so got no values. On PBEsol's, the fluoride MnF₂'s gap is 2 to 4 eV too narrow. Quantum ESPRESSO gives the bands and U. TRIQS gives the orbitals and lattice sums, and w2dynamics the Monte Carlo, which TRIQS repeats. Our own scripts run the loop, fit the self-energy, and derive gaps, masses and γ.", "caveats": ["A broad band may give none, though it holds many states. The gap is found from a self-energy that is continued from imaginary frequencies, so gaps that differ by under about 0.4 eV may differ only by noise.", "Hund's coupling, the double counting and the use of a U on anions were chosen here to suit measured gaps, masses and heat capacities, perhaps including this crystal's."]}, "structure": {"cell": {"a": 5.967, "b": 6.723, "c": 3.243}, "sites": [["Os", "2a", 0, 0, 0], ["Sb", "4g", 0.1819, 0.3589, 0]], "relaxed_in": "r²SCAN", "starting_structure": "a measured one from the Crystallography Open Database"}, "values": {"paramagnet's_state_by_DMFT_(insulator_semimetal_bad_metal_damped_metal_or_Fermi_liquid)": "insulator", "paramagnet's_gap_by_DMFT_in_eV": 0.4, "magnetic_ions'_share_of_the_states_at_the_poorer_edge_of_the_gap_by_DMFT_taken_as_0_if_there_is_no_gap_or_a_wide_band_sets_it_in_%": 0, "mass_enhancement_by_DMFT": null, "electronic_heat_capacity_coefficient_γ_by_DMFT_per_formula_unit_in_mJ/(mol_K²)": null, "paramagnet's_largest_lasting_local_moment_along_one_axis_by_DMFT_in_μB": 0.0, "largest_instantaneous_local_moment_along_one_axis_by_DMFT_in_μB": 1.44}, "notes_on_the_results": {"notes": ["DFT+DMFT of the paramagnet at 600 K, by w2dynamics and TRIQS on Quantum ESPRESSO's PBEsol bands without spin. The p levels are lowered by a fixed U, from linear response in other compounds: 2 eV on Sb. The d shells have U from linear response and J at 70% of the free atom's: 3.9 and 0.57 eV for Os. Spin–orbit coupling is left out, though in Os it can decide the state. The double counting is fixed at the bands' own d counts, which holds the shells near those, in place of the density's feedback.", "The paramagnet is an insulator, with a gap of 0.4 eV, where the bands have a gap of 0.4 eV. In their nearest 0.5 eV, the main bodies of states are 61% Os d on the filled side and 65% Os d on the empty one. They begin 0.3 eV further apart than the gap's edges, so the few states that set it may be of another kind.", "Os's d shell holds 7.47 electrons with its share of the bonds (7.42 in the bands), and that number fluctuates by ±0.98. Electrons in each orbital (x lies along a, and z at right angles to a and b): eg 1.30; eg 1.44; t₂g 1.73; t₂g 1.77; t₂g (dz²) 1.23.", "Os's moment is 1.44 μB at any instant, as a root mean square along one axis, and 0.03 μB of that lasts rather than being screened. Its d states peak at about −1.7, −0.7, +0.7 and +2.3 eV from the middle of the gap. Peaks that lie over 1 eV away are rough, and may merge. A broad band may give none, though it holds many states. The gap is found from a self-energy that is continued from imaginary frequencies, so gaps that differ by under about 0.4 eV may differ only by noise."], "on_the_method": {"caveats": ["In their nearest 0.5 eV, the main bodies of states are 61% Os d on the filled side and 65% Os d on the empty one. They begin 0.3 eV further apart than the gap's edges, so the few states that set it may be of another kind."]}}, "run_times": {"this_calculation": ["Quantum ESPRESSO, DFPT@PBEsol linear-response Hubbard U with its ground state (6 atoms, 1 perturbed atom, coarse k- and q-meshes): 2.2 min on 16 vCPUs (Intel Xeon)."]}}